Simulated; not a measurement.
{"material": "amorphous SiO₂/largely crystalline HfO₂ with an oxide layer of 75% Ba and 25% B", "family": "dipole layers between amorphous silica and largely crystalline hafnia", "design": {"dopant": "B", "codopant": "Ba", "share": 75}, "added_cations_1e14_per_cm2": {"B": 1.81, "Ba": 5.44}, "method": "Learned potentials made this structure. NEP89 quenched the two films, and PET-MAD relaxed them, and then, with every mass set to 25 u, melted the middle of the stack at 5000 K, held it at 3200 K for 4.5 ps, cooled it to 1400 K in 9 ps and then to 100 K, and relaxed it. r²SCAN at 500 eV (PAW, Γ point, dipole correction) then relaxed it for up to 12 steps, towards 0.12 eV/Å. Atoms tagged 0 stayed where the potentials put them, and those tagged 2 moved as one body. The undoped stacks' and crystalline oxides' values were calculated beforehand in the DFT code, with the same PAW files. A threshold shift is the vacuum step of a blank, which is the same stack with a layer of HfO₂, less this stack's.", "check_against_measurements": "This method missed its check: for six elements, differences between mean shifts were 0.32 V off, where 0.25 was allowed and predicting no change gives 0.44. That supports a large change's direction, and not its size. The other quantities are unchecked. No measured shift was compared for B. No measured shift was compared for Ba.", "limits": "There is no silicon channel, gate metal or fixed charge, and the layer was put at the interface by hand. The potentials have no explicit long-range electrostatics. PET-MAD's energies favour large dipoles more than r²SCAN's do, so it probably exaggerates differences between layers. The slab's free faces can set its gap. The melt's height is fixed by an assumed volume for each oxide, which the added thickness mostly repeats.", "note": "This is one small glass. Its step scatters from glass to glass by 0.6 to 1.2 V, depending on the layer, so only the mean of many is a prediction. A state's shares are as the DFT code divides it among the atoms, and another division would give other shares.", "zero_of_the_shifts": "The blank only adds HfO₂ to HfO₂, which should shift nothing, yet its vacuum step lies 0.26 ± 0.05 V from that of the stack with no layer, for an unknown cause. So the zero of these shifts is unsure by about that much, and those from the blank were mostly more negative than the measured ones.", "threshold_shift_of_all_cells_V": {"mean": -1.201, "standard_error": 0.093, "cells": 127, "mean_from_the_stack_with_no_layer": -0.94}, "r2SCAN": {"vacuum_step_hafnia_less_silica_eV": -0.383, "slab_gap_eV": 3.838, "highest_filled_state_shares": {"O": 0.94, "Si": 0.0, "Hf": 0.01, "Ba": 0.04, "B": 0.02}, "lowest_empty_state_shares": {"O": 0.41, "Si": 0.0, "Hf": 0.58, "Ba": 0.0, "B": 0.0}, "threshold_shift_V": -1.206, "largest_force_left_eV_per_angstrom": 0.055, "dopants": {"B": {"effective_coordination_number": 2.93, "oxygen_bond_angstrom": 1.382, "share_of_its_oxygens_on_Si": 0.0, "share_of_its_oxygens_on_Hf": 0.5}, "Ba": {"effective_coordination_number": 5.27, "oxygen_bond_angstrom": 2.702, "share_of_its_oxygens_on_Si": 0.4, "share_of_its_oxygens_on_Hf": 0.45}}, "Si_O_Si_bridges": 46, "oxygens_on_one_Si": 4, "O_O_bonds": 0}, "structure_from_the_learned_potentials": {"cell_angstrom": [10.5, 10.5, 29.0], "elements": "O Si O O Si O O O O O O O Si Si O O Si Si O O Si O O O O O O Si Si O Si Si O Si Si Si O Si O O O Si Si O O O O O Si Si O O Si Si O O O O O O Si O O O O Si O O O O Si O O O O Hf O O Hf O O O O O O O Hf O O O O O O Hf O O O O Hf O O O Hf Hf O O Hf Hf O O O O O O O O Hf O Hf O Hf Hf O Hf O Hf O Hf O Hf Hf O Hf O O Hf O Hf Hf O O Hf O Hf O Ba Ba O B B O O O Ba O O Ba Ba O O Ba", "tags": "11101010001001110000010010011111101100010101111100010010000101001011001012222211221111222121212211221211112221111112122212222121211121212221121111111111111111111", "positions_angstrom": [[1.805, 3.129, 9.703], [2.217, 6.8, 10.937], [4.192, 3.873, 10.269], [10.174, 3.996, 5.009], [10.246, 0.571, 12.1], [6.128, 1.006, 5.487], [6.078, 0.241, 11.919], [4.032, 7.667, 8.11], [0.287, 7.834, 7.325], [8.171, 8.088, 7.674], [9.005, 9.374, 18.195], [9.475, 1.37, 5.4], [5.433, 10.312, 6.381], [2.946, 4.211, 9.3], [9.901, 8.391, 9.632], [0.161, 1.432, 10.771], [9.619, 8.668, 8.074], [2.504, 10.096, 6.643], [2.319, 4.42, 5.387], [2.261, 8.677, 5.84], [0.765, 8.012, 5.78], [6.912, 6.863, 9.786], [1.303, 0.606, 6.27], [10.314, 9.224, 5.17], [8.635, 7.364, 11.735], [5.412, 8.695, 6.064], [7.575, 3.194, 5.311], [4.88, 2.586, 10.962], [4.528, 10.428, 11.443], [4.39, 7.598, 14.418], [7.174, 7.796, 11.082], [7.495, 0.284, 11.105], [9.945, 3.98, 9.627], [4.936, 7.294, 6.806], [4.444, 7.796, 12.856], [0.424, 3.074, 10.63], [6.409, 2.52, 7.613], [6.594, 1.3, 8.674], [6.242, 6.45, 7.253], [5.405, 1.672, 9.716], [8.523, 5.543, 8.233], [10.068, 8.045, 11.198], [10.264, 0.127, 6.054], [7.812, 1.109, 9.717], [3.127, 1.503, 15.321], [3.348, 6.794, 12.115], [0.151, 3.692, 12.075], [7.505, 9.268, 10.553], [9.132, 2.937, 5.717], [0.816, 5.0, 5.641], [6.099, 10.469, 7.864], [2.376, 8.185, 10.141], [6.217, 2.586, 5.988], [9.75, 4.507, 8.107], [2.383, 5.638, 9.846], [9.269, 3.171, 7.321], [0.504, 5.069, 7.239], [4.152, 6.164, 5.93], [0.719, 6.55, 5.077], [4.49, 9.606, 10.037], [3.755, 4.588, 6.16], [3.954, 9.38, 12.566], [2.544, 9.824, 8.235], [3.454, 4.271, 7.724], [0.691, 6.912, 11.509], [7.463, 6.754, 8.246], [8.586, 0.704, 12.198], [0.411, 0.945, 13.478], [3.888, 0.28, 6.24], [4.923, 3.544, 5.662], [3.416, 8.806, 9.106], [9.679, 10.195, 7.517], [1.204, 6.211, 18.801], [2.81, 2.431, 21.971], [0.084, 2.423, 22.166], [4.214, 7.672, 22.461], [2.842, 0.674, 23.922], [8.093, 0.674, 23.922], [0.094, 4.249, 18.7], [3.564, 7.746, 20.142], [0.078, 5.919, 22.17], [8.088, 4.173, 23.937], [0.972, 9.205, 19.044], [6.94, 5.665, 14.587], [3.988, 0.7, 20.353], [5.689, 4.136, 16.007], [9.46, 4.17, 22.461], [2.838, 4.171, 23.932], [0.403, 0.668, 23.981], [4.001, 2.447, 18.134], [2.801, 5.917, 21.974], [6.791, 4.191, 19.888], [8.051, 5.917, 21.976], [7.79, 5.988, 19.724], [8.06, 2.433, 21.976], [0.084, 9.417, 22.162], [6.732, 7.749, 19.765], [6.617, 2.447, 18.118], [1.551, 2.422, 23.554], [8.09, 7.67, 23.927], [1.631, 4.026, 19.95], [5.649, 7.677, 23.991], [2.324, 1.731, 17.032], [10.324, 0.467, 18.521], [0.684, 0.608, 16.696], [9.295, 4.094, 20.326], [4.214, 4.174, 22.461], [6.802, 2.425, 23.558], [5.33, 9.422, 22.169], [9.445, 7.38, 16.248], [9.253, 0.649, 20.322], [1.203, 7.612, 16.452], [9.302, 7.641, 20.245], [4.147, 4.19, 20.35], [1.288, 3.476, 17.102], [0.399, 7.671, 23.986], [5.596, 4.281, 18.089], [5.654, 0.674, 23.984], [9.466, 7.668, 22.458], [5.646, 4.173, 23.99], [7.897, 9.282, 19.925], [4.219, 0.675, 22.457], [2.838, 7.67, 23.929], [6.798, 5.922, 23.561], [5.335, 2.426, 22.168], [7.915, 2.444, 19.753], [5.327, 5.925, 22.175], [2.826, 9.575, 19.677], [2.808, 9.421, 21.973], [2.908, 5.827, 19.75], [10.332, 7.631, 18.175], [9.473, 2.415, 18.377], [1.55, 9.418, 23.554], [3.554, 10.236, 17.944], [8.06, 9.421, 21.974], [2.999, 2.533, 19.961], [0.396, 4.169, 23.987], [9.47, 0.67, 22.456], [6.8, 9.422, 23.555], [6.743, 0.443, 19.662], [9.301, 5.788, 18.337], [1.546, 5.917, 23.558], [6.717, 5.865, 17.961], [5.414, 0.757, 18.165], [0.434, 5.858, 14.979], [6.817, 7.716, 16.149], [1.887, 9.733, 14.703], [5.944, 7.629, 12.123], [0.159, 6.902, 15.773], [6.792, 4.442, 15.14], [5.937, 3.059, 12.04], [7.628, 3.4, 14.737], [1.602, 1.274, 19.183], [10.315, 3.192, 14.705], [3.895, 5.444, 18.076], [3.84, 1.399, 11.602], [7.932, 4.628, 12.346], [5.687, 1.645, 14.541], [6.068, 10.464, 16.576], [10.468, 9.425, 11.935], [3.001, 5.689, 15.702]]}, "structure_after_r2SCAN": {"cell_angstrom": [10.5, 10.5, 29.0], "elements": "O Si O O Si O O O O O O O Si Si O O Si Si O O Si O O O O O O Si Si O Si Si O Si Si Si O Si O O O Si Si O O O O O Si Si O O Si Si O O O O O O Si O O O O Si O O O O Si O O O O Hf O O Hf O O O O O O O Hf O O O O O O Hf O O O O Hf O O O Hf Hf O O Hf Hf O O O O O O O O Hf O Hf O Hf Hf O Hf O Hf O Hf O Hf Hf O Hf O O Hf O Hf Hf O O Hf O Hf O Ba Ba O B B O O O Ba O O Ba Ba O O Ba", "tags": "11101010001001110000010010011111101100010101111100010010000101001011001012222211221111222121212211221211112221111112122212222121211121212221121111111111111111111", "positions_angstrom": [[1.882, 3.092, 9.619], [2.315, 6.785, 10.947], [4.251, 3.871, 10.289], [10.174, 3.996, 5.009], [10.348, 0.555, 12.038], [6.128, 1.006, 5.487], [6.178, 0.208, 11.83], [4.032, 7.667, 8.11], [0.287, 7.834, 7.325], [8.171, 8.088, 7.674], [9.879, 9.319, 17.85], [9.475, 1.37, 5.4], [5.433, 10.312, 6.381], [3.014, 4.2, 9.307], [9.965, 8.356, 9.608], [0.215, 1.405, 10.687], [9.619, 8.668, 8.074], [2.504, 10.096, 6.643], [2.319, 4.42, 5.387], [2.261, 8.677, 5.84], [0.765, 8.012, 5.78], [6.962, 6.842, 9.786], [1.303, 0.606, 6.27], [10.314, 9.224, 5.17], [8.74, 7.38, 11.71], [5.412, 8.695, 6.064], [7.575, 3.194, 5.311], [4.963, 2.589, 10.974], [4.611, 10.442, 11.388], [4.639, 7.628, 14.346], [7.291, 7.802, 11.043], [7.592, 0.258, 11.028], [10.006, 3.968, 9.611], [4.936, 7.294, 6.806], [4.598, 7.799, 12.794], [0.531, 3.032, 10.562], [6.409, 2.52, 7.613], [6.594, 1.3, 8.674], [6.242, 6.45, 7.253], [5.418, 1.668, 9.701], [8.523, 5.543, 8.233], [10.178, 8.031, 11.17], [10.264, 0.127, 6.054], [7.856, 1.125, 9.662], [3.866, 1.32, 14.93], [3.484, 6.782, 12.088], [0.349, 3.657, 12.006], [7.615, 9.254, 10.45], [9.132, 2.937, 5.717], [0.816, 5.0, 5.641], [6.099, 10.469, 7.864], [2.436, 8.181, 10.159], [6.217, 2.586, 5.988], [9.75, 4.507, 8.107], [2.45, 5.622, 9.855], [9.269, 3.171, 7.321], [0.504, 5.069, 7.239], [4.152, 6.164, 5.93], [0.719, 6.55, 5.077], [4.538, 9.637, 9.971], [3.755, 4.588, 6.16], [4.061, 9.349, 12.464], [2.544, 9.824, 8.235], [3.454, 4.271, 7.724], [0.784, 6.893, 11.511], [7.463, 6.754, 8.246], [8.678, 0.653, 12.139], [0.541, 0.928, 13.392], [3.888, 0.28, 6.24], [4.923, 3.544, 5.662], [3.438, 8.82, 9.103], [9.679, 10.195, 7.517], [2.065, 6.138, 18.423], [3.759, 2.356, 21.595], [1.033, 2.347, 21.789], [5.163, 7.597, 22.085], [3.791, 0.599, 23.546], [9.042, 0.599, 23.546], [0.999, 4.184, 18.351], [4.44, 7.686, 19.755], [1.027, 5.844, 21.794], [9.037, 4.098, 23.56], [1.843, 9.1, 18.638], [7.228, 5.626, 14.3], [4.92, 0.628, 19.963], [6.266, 3.988, 15.8], [10.41, 4.094, 22.085], [3.787, 4.096, 23.555], [1.352, 0.592, 23.604], [4.838, 2.355, 17.773], [3.75, 5.842, 21.598], [7.699, 4.096, 19.617], [9.0, 5.842, 21.599], [8.694, 5.869, 19.365], [9.009, 2.358, 21.599], [1.033, 9.342, 21.786], [7.639, 7.652, 19.372], [7.444, 2.362, 17.838], [2.5, 2.347, 23.177], [9.039, 7.595, 23.55], [2.521, 3.964, 19.618], [6.598, 7.602, 23.615], [3.198, 1.587, 16.664], [11.196, 0.384, 18.202], [1.478, 0.584, 16.372], [10.213, 4.031, 19.96], [5.163, 4.098, 22.084], [7.751, 2.35, 23.182], [6.279, 9.347, 21.793], [10.084, 7.349, 15.897], [10.165, 0.584, 19.974], [1.855, 7.462, 16.052], [10.205, 7.555, 19.868], [5.068, 4.106, 19.92], [2.185, 3.378, 16.785], [1.348, 7.595, 23.61], [6.369, 4.181, 17.895], [6.603, 0.598, 23.607], [10.415, 7.593, 22.082], [6.596, 4.098, 23.614], [8.783, 9.189, 19.568], [5.168, 0.6, 22.081], [3.787, 7.595, 23.552], [7.747, 5.847, 23.185], [6.284, 2.351, 21.792], [8.81, 2.364, 19.41], [6.276, 5.85, 21.798], [3.671, 9.506, 19.32], [3.757, 9.346, 21.596], [3.759, 5.778, 19.388], [11.14, 7.551, 17.805], [10.333, 2.348, 18.006], [2.499, 9.342, 23.177], [4.382, 10.174, 17.599], [9.009, 9.345, 21.598], [3.852, 2.455, 19.593], [1.345, 4.094, 23.611], [10.42, 0.594, 22.08], [7.749, 9.347, 23.179], [7.658, 0.37, 19.39], [10.172, 5.679, 17.942], [2.495, 5.842, 23.181], [7.568, 5.692, 17.648], [6.266, 0.68, 17.951], [0.974, 5.684, 14.686], [7.396, 7.631, 15.95], [2.171, 9.63, 14.418], [6.07, 7.666, 12.063], [0.751, 6.774, 15.422], [7.252, 4.403, 14.882], [6.106, 3.029, 11.97], [8.173, 3.448, 14.443], [2.475, 1.147, 18.885], [10.764, 3.151, 14.691], [4.738, 5.445, 17.733], [3.924, 1.401, 11.592], [8.258, 4.575, 12.109], [6.411, 1.513, 14.386], [6.929, 10.337, 16.392], [10.592, 9.417, 11.87], [3.624, 5.481, 15.43]]}, "run_times": ["melt and quench of 2 cells with the learned potential PET-MAD, 64 runs (161 atoms): 2,412 to 5,776 s each on 4 vCPUs (AMD EPYC, Intel Xeon).", "r²SCAN relaxation, 127 runs (161 atoms): 145 to 1,361 s each on 16 vCPUs (AMD EPYC, Intel Xeon).", "HSE06 single point, 4 runs (161 atoms): 415 to 1,049 s each on 16 vCPUs (AMD EPYC, Intel Xeon)."]}